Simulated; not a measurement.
{"formula": "SrCu2F8", "space_group": "C2/m", "property": "infrared spectrum", "method": {"name": "r²SCAN+rVV10, from the harmonic vibrations at Γ and the Born charges, with the response to a field in r²SCAN", "program": "dft", "known_error": "In our tests of r²SCAN on 200 measured infrared and Raman lines of 41 crystals, half of the frequencies were within 1.6% and nine in ten within 7%, soft ones worst, but no intensity was compared with a measurement."}, "notes": ["By symmetry, the optical modes are 9Ag + 6Bg, seen in Raman spectra alone; and 6Au + 9Bu, seen in infrared spectra alone.", "Only a few kinds of bond are examined in naming a mode's motion, so it may also stretch others.", "The lines are at their harmonic, transverse frequencies. Stability away from Γ wasn't calculated. Intensities are areas, averaged over directions and for a mole of the formula as it's written. A relative one has the largest as 100, and is null where symmetry forbids the line. Brackets give the direction of the field that is absorbed. Only the main shares of the kinetic energy are given.", "The remaining notes are on the crystal's structure and ground state.", "In our tests on oxides and fluorides of Cu or Ag that is beyond divalent, the gap in r²SCAN+rVV10 was typically 45 to 65% narrower than HSE06's, which may itself be too wide."], "caution": "Some of these results are doubtful; see the notes after them.", "values": {"infrared_active_lines": 15, "strongest_line_cm-1": 670, "its_intensity_km_per_mol": 673, "total_intensity_km_per_mol": 1895, "highest_polar_longitudinal_frequency_cm-1": 727, "lines": [{"frequency_cm-1": 49, "symmetry": "Bg", "relative_intensity": null, "raman_active": true, "kinetic_energy": "F 94%", "motion": "turns CuF₄ groups"}, {"frequency_cm-1": 50, "symmetry": "Au (∥ b)", "relative_intensity": 0, "raman_active": false, "kinetic_energy": "F 100%", "motion": "turns CuF₄ groups"}, {"frequency_cm-1": 82, "symmetry": "Bu (⊥ b)", "relative_intensity": 9, "raman_active": false, "kinetic_energy": "Sr 56%, F 36%"}, {"frequency_cm-1": 84, "symmetry": "Ag", "relative_intensity": null, "raman_active": true, "kinetic_energy": "F 63%, Cu 37%", "motion": "shifts CuF₄ groups"}, {"frequency_cm-1": 115, "symmetry": "Au (∥ b)", "relative_intensity": 6, "raman_active": false, "kinetic_energy": "F 60%, Sr 37%"}, {"frequency_cm-1": 119, "symmetry": "Bu (⊥ b)", "relative_intensity": 10, "raman_active": false, "kinetic_energy": "Sr 59%, F 31%"}, {"frequency_cm-1": 127, "symmetry": "Bg", "relative_intensity": null, "raman_active": true, "kinetic_energy": "F 65%, Cu 35%", "motion": "shifts CuF₄ groups"}, {"frequency_cm-1": 155, "symmetry": "Bg", "relative_intensity": null, "raman_active": true, "kinetic_energy": "F 94%", "motion": "turns CuF₄ groups"}, {"frequency_cm-1": 156, "symmetry": "Ag", "relative_intensity": null, "raman_active": true, "kinetic_energy": "Cu 69%, F 31%", "motion": "shifts CuF₄ groups"}, {"frequency_cm-1": 184, "symmetry": "Bu (⊥ b)", "relative_intensity": 4, "raman_active": false, "kinetic_energy": "F 72%"}, {"frequency_cm-1": 200, "symmetry": "Ag", "relative_intensity": null, "raman_active": true, "kinetic_energy": "F 90%", "motion": "turns CuF₄ groups"}, {"frequency_cm-1": 205, "symmetry": "Au (∥ b)", "relative_intensity": 22, "raman_active": false, "kinetic_energy": "F 60%, Sr 36%"}, {"frequency_cm-1": 209, "symmetry": "Ag", "relative_intensity": null, "raman_active": true, "kinetic_energy": "F 91%", "motion": "bends CuF₄ groups"}, {"frequency_cm-1": 221, "symmetry": "Bu (⊥ b)", "relative_intensity": 9, "raman_active": false, "kinetic_energy": "F 69%, Cu 21%", "motion": "bends CuF₄ groups"}, {"frequency_cm-1": 256, "symmetry": "Bu (⊥ b)", "relative_intensity": 33, "raman_active": false, "kinetic_energy": "F 68%, Cu 23%", "motion": "bends CuF₄ groups"}, {"frequency_cm-1": 286, "symmetry": "Bg", "relative_intensity": null, "raman_active": true, "kinetic_energy": "F 87%", "motion": "bends CuF₄ groups"}, {"frequency_cm-1": 297, "symmetry": "Bu (⊥ b)", "relative_intensity": 4, "raman_active": false, "kinetic_energy": "F 83%", "motion": "bends CuF₄ groups"}, {"frequency_cm-1": 302, "symmetry": "Ag", "relative_intensity": null, "raman_active": true, "kinetic_energy": "F 79%, Cu 21%", "motion": "bends CuF₄ groups"}, {"frequency_cm-1": 309, "symmetry": "Au (∥ b)", "relative_intensity": 0, "raman_active": false, "kinetic_energy": "F 99%", "motion": "bends CuF₄ groups"}, {"frequency_cm-1": 315, "symmetry": "Au (∥ b)", "relative_intensity": 0, "raman_active": false, "kinetic_energy": "F 79%, Cu 19%", "motion": "bends CuF₄ groups"}, {"frequency_cm-1": 318, "symmetry": "Bg", "relative_intensity": null, "raman_active": true, "kinetic_energy": "F 98%", "motion": "bends CuF₄ groups"}, {"frequency_cm-1": 333, "symmetry": "Ag", "relative_intensity": null, "raman_active": true, "kinetic_energy": "F 86%", "motion": "bends CuF₄ groups"}, {"frequency_cm-1": 499, "symmetry": "Ag", "relative_intensity": null, "raman_active": true, "kinetic_energy": "F 99%", "motion": "stretches Cu–F antisymmetrically"}, {"frequency_cm-1": 501, "symmetry": "Bu (⊥ b)", "relative_intensity": 0, "raman_active": false, "kinetic_energy": "F 99%", "motion": "stretches Cu–F antisymmetrically"}, {"frequency_cm-1": 584, "symmetry": "Bu (⊥ b)", "relative_intensity": 4, "raman_active": false, "kinetic_energy": "F 100%", "motion": "stretches Cu–F symmetrically"}, {"frequency_cm-1": 585, "symmetry": "Ag", "relative_intensity": null, "raman_active": true, "kinetic_energy": "F 96%", "motion": "stretches Cu–F"}, {"frequency_cm-1": 643, "symmetry": "Bu (⊥ b)", "relative_intensity": 80, "raman_active": false, "kinetic_energy": "F 60%, Cu 40%", "motion": "stretches Cu–F antisymmetrically"}, {"frequency_cm-1": 659, "symmetry": "Ag", "relative_intensity": null, "raman_active": true, "kinetic_energy": "F 65%, Cu 35%", "motion": "stretches Cu–F antisymmetrically"}, {"frequency_cm-1": 670, "symmetry": "Au (∥ b)", "relative_intensity": 100, "raman_active": false, "kinetic_energy": "F 62%, Cu 38%", "motion": "stretches Cu–F antisymmetrically"}, {"frequency_cm-1": 674, "symmetry": "Bg", "relative_intensity": null, "raman_active": true, "kinetic_energy": "F 62%, Cu 38%", "motion": "stretches Cu–F antisymmetrically"}]}, "structure": {"cell": {"a": 8.623, "b": 7.346, "c": 4.858, "beta": 101.37}, "sites": [["Sr", "2a", 0, 0, 0], ["Cu", "4i", 0.3801, 0, 0.72], ["F", "4i", 0.1725, 0, 0.6654], ["F", "4i", 0.4109, 0, 0.2279], ["F", "8j", 0.12, 0.262, 0.2672]], "relaxed_in": "r²SCAN+rVV10", "starting_structure": "a calculated one from the Alexandria database"}, "ground_state": {"method": "r²SCAN+rVV10", "program": "dft", "energy_above_hull_meV_per_atom": 108, "magnetic_order": "none"}, "notes_on_the_results": {"notes": ["The second strongest line, at 643 cm⁻¹, is 80% as strong as the strongest, so a small error could make them change places.", "The Born charges, as means over directions and each element's atoms, are 2.86 for Sr, 1.96 for Cu and −0.85 for F. A line's dipole needn't follow from the mean Born charges, since their principal values run from 2.32 to 3.42 for Sr and from −1.68 to −0.22 for F.", "The remaining notes are on the crystal's structure and ground state.", "Another structure of this formula, one from Alexandria in space group C2, lies 41 meV per atom below the crystal."]}, "run_times": {"this_property": ["r²SCAN+rVV10 finite-difference Γ-point phonons with their ground state (11 atoms, 180 k-points): 2.7 min on 16 vCPUs (Intel Xeon).", "r²SCAN DFPT permittivity and Born charges with their ground state (11 atoms, 180 k-points, further k-points of its own for the field's response): 33 s on 16 vCPUs (Intel Xeon).", "Together these used 52 vCPU-minutes."]}}